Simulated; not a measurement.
{"subject": "Diffusion of S in place of Cu, with one Cu vacancy, along the coincidence interface of Al-terminated θ-CuAl2(001) with N-terminated WC-type TaN(0001)", "series": ["Vacancies, alone or with a guest, diffusing along the coincidence interface of Al-terminated θ-CuAl2(001) with N-terminated WC-type TaN(0001), in which the moving element changes", "Diffusion of S in place of Cu, with one Cu vacancy, along interfaces of CuAl2 (θ phase), in which the liner or cap changes"], "method": "Plane-wave PAW r²SCAN, at a cutoff of 510 eV, with no spin–orbit coupling, zero-point energy, tunnelling or entropy. The periodic cell has 210 sites and one defect, 8.5 Å from its images. Its size is fixed, as are the atoms at its second interface, 13.8 Å away through the CuAl2 and 9.8 Å on the other side. The perfect crystal's cell has 96 sites, and meshes that are about as dense. A learned potential proposed the defect's forms and the hops between them, some of several atoms at once, from 4.5 Å into the CuAl2, where heights are negative, to 1.0 Å beyond the interface. The guest wasn't tried on the sites of the TaN or inside that, where it may lie lower. An optimiser of ours then relaxed on r²SCAN's forces the forms that might be lowest, and the forms and saddles of the lowest routes, aiming at 0.03 eV/Å, on 4 k-points and with a Gaussian smearing of 0.25 eV. Those runs had no spin. It passed by those of the host's hops that the potential, corrected by the case's DFT results, put about 0.3 eV or more under their route's top. Hops in which atoms pass from site to site in a ring round the cell, or that take an antisite about half its width from the rest of the defect, were left out. Each relaxed hop was traced from end to end, in steps that move no atom by more than about 1 Å, so a short one may have no points but its ends and its top. No frequencies were calculated. Each energy is a single point on 24 k-points, with a search for lower electronic states, extrapolated from a smearing of 0.15 eV. There the program solves a few k-points and interpolates to the rest, and the search's trials take a coarser mesh. The other methods are such single points on r²SCAN's deciding structures, on 24 k-points, scaled to their own volume of CuAl2: PBEsol (480 eV, lengths × 1.0011) and RPBE (480 eV, lengths × 1.0199). Lengths, charges and moments are r²SCAN's. A route is a chain of hops that carries S on without end, at least partly along the named direction, and its migration barrier is its highest point over that defect's lowest form. A guest and its vacancy or extra atom travel together, within about half the cell's width, so routes on which they part are left out. Of the host's atoms only Cu was sent from site to site, so forms and routes with antisites weren't sought, though any that turned up count. They could raise or lower the barrier. Each migration barrier counts from the lowest state in its own cell, so where the interface binds the mover it can have a higher one than the crystal and still carry more.", "known_errors": "In random cases without a gap, a second search, twice as hard and on another potential, changed the easiest direction's value by 0.03 eV on average (2% of the mean value), and by over 0.1 eV in 4 of 32, and the other direction's by 0.02 eV on average (1% of the mean value), and by over 0.1 eV in 3 of 32. In tests, mostly of metals' grain boundaries, a new search in a cell of about twice the area changed the easiest direction's value by 0.15 eV on average (8% of the mean value), and by over 0.1 eV in 7 of 12, and the other direction's by 0.13 eV on average (6% of the mean value), and by over 0.1 eV in 3 of 11. One ordered boundary or interface at 0 K isn't a real one, which is more disordered and has many routes. ", "lab_check": "This sort missed its lab check, of activation energies along wires' interfaces. Differences between liners or caps were off by 0.39 eV, or 128% of their measured size. Real liners and caps are often amorphous, and ours are crystals.", "clean_interface": {"method": "r²SCAN", "surface_cells_of_wire_and_partner": [3, 15], "angle_between_their_shortest_lattice_vectors_deg": 15.0, "wire_strain_percent": 0, "partner_principal_strains_percent": [0.1, -3.7], "wire_thickness_A": 13.8, "partner_thickness_A": 9.8, "wire_atoms_in_a_full_layer": 18, "wire_atoms_added_at_the_interface": 15, "wires_outer_layers": [{"atoms": 14, "spacing_from_the_partners_first_layer_A": 1.09}], "pairs_across_the_interface": {"Al-N": {"shortest_A": 1.87, "within_2.3_A": {"pairs_per_nm2": 38.9, "mean_A": 1.99}}, "Al-Ta": {"shortest_A": 2.94, "within_3.49_A": {"pairs_per_nm2": 38.9, "mean_A": 3.05}}, "Cu-N": {"shortest_A": 3.08}}, "work_of_parting_one_layer_within_the_wire_J_m2": 2.54, "found_by": "learned potentials' searches over translations and the number of the wire's formula units, with the lowest forms relaxed in r²SCAN. The orientation and termination were chosen, and the interface was kept sharp.", "antisites": "The clean interface already has Cu on or near sites of the crystal's Al (2.6 to 3.2 Å from the plane) and Al on a site of the crystal's Cu (3.6 Å from the plane). Sites here are named by their atoms in the clean cell. So a guest or vacancy in such an atom's place is really on the other sublattice, and its binding includes that antisite's removal, while the other element in its place restores the crystal's order."}, "doubts": ["Some of these results are doubtful; see the notes after them."], "in_the_perfect_crystal": [{"defect": "S in place of Cu, with one Cu vacancy", "searched": {"PET-MAD": {"starts": 111, "forms": 53, "paths": 242}, "r²SCAN": {"forms": 5, "paths": 3, "further_tops_looked_at": 10}}, "forms": [{"form": "A", "S": {"neighbours_A": {"Al": [2.31, 2.43, 2.44, 2.64, 2.89], "Cu": [2.63]}, "next_atom_beyond_those_A": 3.27, "Voronoi_volume_A3": 17.0, "from_the_nearest_Cu_site_A": 2.37}, "antisites": ["Al on Cu, 2.4 Å from the empty site"], "atoms_between_sites": ["S"], "element_of_the_empty_site": "Cu", "emptiest_Cu_site_before_it_was_emptied": {"neighbours_A": {"Cu": [2.4, 2.4], "Al": [2.56, 2.56, 2.56, 2.56, 2.56, 2.56, 2.56, 2.56]}, "next_atom_beyond_those_A": 4.24, "Voronoi_volume_A3": 12.1}, "nearest_atom_to_that_site_now_A": 2.1, "S_to_that_A": 2.37, "host_atoms_well_off_their_sites": 1, "over_the_lowest_form_eV": {"r²SCAN": 0.0}}, {"form": "B", "S": {"neighbours_A": {"Al": [2.29, 2.41, 2.44, 2.52]}, "next_atom_beyond_those_A": 2.85, "Voronoi_volume_A3": 17.4, "from_the_nearest_Cu_site_A": 2.37}, "antisites": ["Al on Cu, 4.2 Å from the empty site"], "atoms_between_sites": ["S"], "element_of_the_empty_site": "Cu", "emptiest_Cu_site_before_it_was_emptied": {"neighbours_A": {"Cu": [2.4, 2.4], "Al": [2.56, 2.56, 2.56, 2.56, 2.56, 2.56, 2.56, 2.56]}, "next_atom_beyond_those_A": 4.24, "Voronoi_volume_A3": 12.1}, "nearest_atom_to_that_site_now_A": 0.21, "S_to_that_A": 2.71, "host_atoms_well_off_their_sites": 1, "over_the_lowest_form_eV": {"r²SCAN": 0.04}}, {"form": "C", "S": {"neighbours_A": {"Al": [2.4, 2.4, 2.4, 2.44], "Cu": [2.51]}, "next_atom_beyond_those_A": 2.91, "Voronoi_volume_A3": 16.3, "from_the_nearest_Cu_site_A": 2.53}, "antisites": ["Al on Cu, 2.4 Å from the empty site"], "atoms_between_sites": ["S"], "element_of_the_empty_site": "Cu", "emptiest_Cu_site_before_it_was_emptied": {"neighbours_A": {"Cu": [2.4, 2.4], "Al": [2.56, 2.56, 2.56, 2.56, 2.56, 2.56, 2.56, 2.56]}, "next_atom_beyond_those_A": 4.24, "Voronoi_volume_A3": 12.1}, "nearest_atom_to_that_site_now_A": 2.11, "S_to_that_A": 3.31, "host_atoms_well_off_their_sites": 1, "over_the_lowest_form_eV": {"r²SCAN": 0.4}}, {"form": "D", "S": {"neighbours_A": {"Al": [2.35, 2.38, 2.42, 2.76], "Cu": [2.51, 2.57]}, "next_atom_beyond_those_A": 3.22, "Voronoi_volume_A3": 16.3, "from_the_nearest_Cu_site_A": 2.51}, "antisites": ["Al on Cu, 4.8 Å from the empty site"], "atoms_between_sites": ["S"], "element_of_the_empty_site": "Cu", "emptiest_Cu_site_before_it_was_emptied": {"neighbours_A": {"Cu": [2.4, 2.4], "Al": [2.56, 2.56, 2.56, 2.56, 2.56, 2.56, 2.56, 2.56]}, "next_atom_beyond_those_A": 4.24, "Voronoi_volume_A3": 12.1}, "nearest_atom_to_that_site_now_A": 0.12, "S_to_that_A": 3.33, "host_atoms_well_off_their_sites": 1, "over_the_lowest_form_eV": {"r²SCAN": 0.73}}], "main_hops": [{"hop": 1, "between_forms": ["C", "A"], "atoms_that_move_A": [["S", 1.89]], "S_at_the_top": {"neighbours_A": {"Al": [2.37, 2.43], "Cu": [2.38]}, "next_atom_beyond_those_A": 2.74, "Voronoi_volume_A3": 16.3}, "top_over_its_two_ends_eV": {"r²SCAN": [0.13, 0.53]}, "top_over_the_lowest_form_eV": {"r²SCAN": 0.53}}, {"hop": 2, "between_forms": ["D", "one that isn't listed"], "atoms_that_move_A": [["Al", 2.01], ["S", 0.82]], "S_at_the_top": {"neighbours_A": {"Al": [2.29, 2.35, 2.36, 2.41], "Cu": [2.63]}, "next_atom_beyond_those_A": 2.97, "Voronoi_volume_A3": 14.8}, "top_over_the_lowest_form_eV": {"r²SCAN": 1.3}}, {"hop": 3, "between_forms": ["D", "A"], "atoms_that_move_A": [["Cu", 2.38]], "Cu_at_the_top": {"neighbours_A": {"Al": [2.35, 2.43, 2.45, 2.45]}, "next_atom_beyond_those_A": 2.87, "Voronoi_volume_A3": 15.7}, "top_over_its_two_ends_eV": {"r²SCAN": [0.58, 1.31]}, "top_over_the_lowest_form_eV": {"r²SCAN": 1.31}}], "lowest_route_in_any_direction": {"hops_in_a_repeat": 12, "repeat_A": 4.8, "highest_hop": 3, "migration_barrier_eV": {"r²SCAN": 1.31, "PBEsol": 1.19, "RPBE": 1.06}}}], "at_the_interface": [{"defect": "S in place of Cu, with one Cu vacancy", "searched": {"PET-MAD": {"starts": 526, "forms": 297, "paths": 548}, "r²SCAN": {"forms": 27, "paths": 12, "further_tops_looked_at": 31}}, "forms": [{"form": "A", "S": {"height_A": -1.99, "neighbours_A": {"Al": [2.26, 2.4, 2.56, 2.67]}, "next_atom_beyond_those_A": 2.92, "Voronoi_volume_A3": 18.0, "from_the_nearest_Cu_site_A": 1.41}, "emptiest_Cu_site_before_it_was_emptied": {"height_A": -2.53, "neighbours_A": {"Al": [2.38, 2.42, 2.48, 2.54, 2.69, 2.7], "Cu": [2.48, 2.49, 2.54]}, "next_atom_beyond_those_A": 3.08, "Voronoi_volume_A3": 12.8}, "nearest_atom_to_that_site_now_A": 1.57, "S_to_that_A": 4.73, "host_atoms_well_off_their_sites": 1, "over_the_lowest_form_eV": {"r²SCAN": 0.0}}, {"form": "B", "S": {"height_A": -2.11, "neighbours_A": {"Cu": [2.21], "Al": [2.28, 2.31, 2.37]}, "next_atom_beyond_those_A": 3.02, "Voronoi_volume_A3": 16.3, "from_the_nearest_Cu_site_A": 1.59}, "antisites": ["Al on Cu, 4.6 Å from the empty site"], "atoms_between_sites": ["S"], "element_of_the_empty_site": "Cu", "emptiest_Cu_site_before_it_was_emptied": {"height_A": -3.83, "neighbours_A": {"Cu": [2.43, 2.44, 2.47, 2.59], "Al": [2.44, 2.51, 2.54, 2.58, 2.67, 2.7]}, "next_atom_beyond_those_A": 3.37, "Voronoi_volume_A3": 12.7}, "nearest_atom_to_that_site_now_A": 0.37, "S_to_that_A": 3.81, "host_atoms_well_off_their_sites": 1, "over_the_lowest_form_eV": {"r²SCAN": 0.01}}, {"form": "C", "S": {"height_A": -2.03, "neighbours_A": {"Cu": [2.24], "Al": [2.38, 2.46, 2.69, 2.84]}, "next_atom_beyond_those_A": 2.99, "Voronoi_volume_A3": 17.3, "from_the_nearest_Cu_site_A": 1.54}, "emptiest_Cu_site_before_it_was_emptied": {"height_A": -2.53, "neighbours_A": {"Al": [2.38, 2.42, 2.48, 2.54, 2.69, 2.7], "Cu": [2.48, 2.49, 2.54]}, "next_atom_beyond_those_A": 3.08, "Voronoi_volume_A3": 12.8}, "nearest_atom_to_that_site_now_A": 1.87, "S_to_that_A": 4.57, "over_the_lowest_form_eV": {"r²SCAN": 0.02}}, {"form": "D", "S": {"height_A": -2.21, "neighbours_A": {"Al": [2.4, 2.43, 2.43, 2.44, 2.46]}, "next_atom_beyond_those_A": 2.99, "Voronoi_volume_A3": 15.9, "from_the_nearest_Cu_site_A": 0.51}, "emptiest_Cu_site_before_it_was_emptied": {"height_A": -2.62, "neighbours_A": {"Al": [2.36, 2.46, 2.58, 2.63, 2.78], "Cu": [2.49, 2.51, 2.58, 2.66]}, "next_atom_beyond_those_A": 3.12, "Voronoi_volume_A3": 13.7}, "nearest_atom_to_that_site_now_A": 2.26, "S_to_that_A": 2.33, "over_the_lowest_form_eV": {"r²SCAN": 1.4}}, {"form": "E", "S": {"height_A": -2.25, "neighbours_A": {"Al": [2.29, 2.3, 2.37], "Cu": [2.34, 2.49]}, "next_atom_beyond_those_A": 2.9, "Voronoi_volume_A3": 15.8, "from_the_nearest_Cu_site_A": 1.13}, "emptiest_Cu_site_before_it_was_emptied": {"height_A": -2.5, "neighbours_A": {"Al": [2.45, 2.45, 2.46, 2.49, 2.55, 2.71], "Cu": [2.59, 2.66, 2.71, 2.79]}, "next_atom_beyond_those_A": 3.33, "Voronoi_volume_A3": 13.2}, "nearest_atom_to_that_site_now_A": 2.15, "S_to_that_A": 2.27, "host_atoms_well_off_their_sites": 2, "over_the_lowest_form_eV": {"r²SCAN": 1.6}}], "main_hops": [{"hop": 1, "between_forms": ["E", "one that isn't listed"], "atoms_that_move_A": [["Al", 1.09]], "Al_at_the_top": {"height_A": -1.16, "neighbours_A": {"N": [1.95]}, "next_atom_beyond_those_A": 2.51, "Voronoi_volume_A3": 15.8}, "top_over_the_lowest_form_eV": {"r²SCAN": 1.61}}, {"hop": 2, "between_forms": ["one that isn't listed", "one that isn't listed"], "atoms_that_move_A": [["Cu", 3.58]], "Cu_at_the_top": {"height_A": -3.42, "neighbours_A": {"S": [2.13], "Al": [2.26, 2.35, 2.56], "Cu": [2.68]}, "next_atom_beyond_those_A": 2.92, "Voronoi_volume_A3": 15.8}, "top_over_the_lowest_form_eV": {"r²SCAN": 1.61}}, {"hop": 3, "between_forms": ["E", "D"], "atoms_that_move_A": [["S", 2.02], ["Al", 1.13], ["Cu", 1.01]], "S_at_the_top": {"height_A": -2.25, "neighbours_A": {"Al": [2.26, 2.3, 2.53], "Cu": [2.49]}, "next_atom_beyond_those_A": 2.84, "Voronoi_volume_A3": 16.7}, "top_over_its_two_ends_eV": {"r²SCAN": [0.1, 0.29]}, "top_over_the_lowest_form_eV": {"r²SCAN": 1.7}}], "lowest_route_along_[010]": {"hops_in_a_repeat": 16, "repeat_A": {"[010]": 6.0, "[-100]": 6.0}, "highest_hop": 3, "migration_barrier_eV": {"r²SCAN": 1.7, "PBEsol": 1.67, "RPBE": 1.47}}, "lowest_route_along_[-100]": {"hops_in_a_repeat": 16, "repeat_A": {"[010]": 6.0, "[-100]": 6.0}, "highest_hop": 3, "migration_barrier_eV": {"r²SCAN": 1.7, "PBEsol": 1.67, "RPBE": 1.47}}}], "result": {"in the perfect crystal": {"migration_barrier_eV": {"r²SCAN": 1.31, "PBEsol": 1.19, "RPBE": 1.06}}, "along [010]": {"migration_barrier_eV": {"r²SCAN": 1.7, "PBEsol": 1.67, "RPBE": 1.47}}, "along [-100]": {"migration_barrier_eV": {"r²SCAN": 1.7, "PBEsol": 1.67, "RPBE": 1.47}}, "segregation_energy_eV_negative_if_bound": {"r²SCAN": -1.9, "PBEsol": -1.94, "RPBE": -1.65}, "easiest_top_over_the_lowest_state_in_the_perfect_crystal_eV": {"r²SCAN": -0.2, "PBEsol": -0.27, "RPBE": -0.17}, "easiest_direction_less_the_perfect_crystal_eV": {"r²SCAN": 0.39, "PBEsol": 0.48, "RPBE": 0.41}, "agreement": "The methods agree on the sign. In r²SCAN, PBEsol and RPBE the migration barrier is higher along the interface. They span 0.09 eV, or 19% of the largest.", "with_the_segregation_energy_counted": {"about": "That difference plus the segregation energy is the change in the activation energy of the flux that this defect carries, while it's dilute and in equilibrium with the perfect crystal. A strongly bound one soon fills its sites, and then gains less. Another defect may carry more.", "easiest_direction_less_the_perfect_crystal_eV": {"r²SCAN": -1.51, "PBEsol": -1.46, "RPBE": -1.23}, "agreement": "The methods agree on the sign. In r²SCAN, PBEsol and RPBE that flux has a lower activation energy along the interface. They span 0.28 eV, or 19% of the largest."}, "log10_rates": {"about": "The common logarithm of (kT/h) exp(−E/kT), per second, with that migration barrier as E. The prefactor is assumed, and entropies and correlation are left out, so it may be off by a few powers of ten. It's for a defect that is already there.", "at_100_C": {"easiest direction": {"r²SCAN": -10.1, "PBEsol": -9.7, "RPBE": -7.0, "spread": 3.1}, "perfect crystal": {"r²SCAN": -4.8, "PBEsol": -3.2, "RPBE": -1.4, "spread": 3.4}}, "at_400_C": {"easiest direction": {"r²SCAN": 0.4, "PBEsol": 0.6, "RPBE": 2.1, "spread": 1.7}, "perfect crystal": {"r²SCAN": 3.3, "PBEsol": 4.2, "RPBE": 5.2, "spread": 1.9}}}}, "structures": {"of": "S in place of Cu, with one Cu vacancy, at the interface, relaxed in r²SCAN", "cell_A": [[6.0007, 6.0007, 0.0], [-12.0015, 6.0007, 0.0], [1.5852, -1.3009, 23.6396]], "interface_at_z_A": 11.82, "symbols": "Al Al Al Al Al Al Al Al Al Al Al Al Ta Ta Ta Ta Ta Ta Ta Ta Ta Ta Ta Ta Ta Ta Ta N N N N N N N N N N N N N N N Cu Cu Cu Cu Cu Cu Al Al Al Al Al Al Al Al Al Al Al Al Al Al Al Al Al Al Al Al Al Al Al Al Al Al Al Al Al Al Al Al Al Al Al Al Al Al Al Al Al Al Al Al Al Al Al Al N N N N N N N N N N N N N N N Ta Ta Ta Ta Ta Ta Ta Ta Ta Ta Ta Ta Ta Ta Ta N N N N N N N N N N N N N N N Ta Ta Ta Ta Ta Ta Ta Ta Ta Ta Ta Ta Ta Ta Ta N N N N N N N N N N N N N N N Al Al Al Al Al Al Al Al Al Al Cu Cu Cu Cu Cu Cu Cu Cu Cu Cu Cu Cu Cu Cu Cu Cu Cu Cu Cu Cu Cu Cu Cu Cu Cu Cu Cu S", "lowest_form_A": [[-5.24, 8.85, 21.99], [-6.49, 4.3, 21.97], [0.87, 7.96, 22.42], [-8.79, 6.51, 22.09], [2.43, 3.26, 22.12], [0.14, -0.3, 22.0], [-7.89, 7.92, 0.05], [3.18, 6.41, 22.01], [-6.1, 5.56, 0.12], [0.24, 5.35, 22.81], [-0.71, 2.57, 22.01], [-2.41, 8.03, 22.04], [0.44, 1.29, 19.58], [-4.74, 10.48, 19.59], [-2.38, 2.1, 19.61], [4.44, 5.27, 19.61], [-6.81, 8.51, 19.63], [-5.17, 2.9, 19.63], [1.62, 6.07, 19.62], [2.41, 3.3, 19.55], [-8.79, 6.5, 19.52], [-8.01, 3.7, 19.61], [-1.15, 6.88, 19.66], [-0.36, 4.11, 19.62], [-3.97, 7.67, 19.57], [-3.17, 4.88, 19.68], [-6.0, 5.74, 19.59], [-1.16, 0.89, 21.03], [5.71, 4.12, 21.02], [-3.94, 1.64, 20.99], [2.83, 4.85, 21.01], [3.54, 2.09, 20.93], [-0.75, 8.52, 21.18], [0.04, 5.7, 20.96], [0.85, 2.9, 20.97], [1.65, 0.09, 20.95], [-3.58, 9.21, 20.99], [-2.76, 6.54, 20.97], [-1.92, 3.66, 20.97], [-5.59, 7.36, 20.91], [-4.88, 4.52, 20.93], [-7.64, 5.35, 20.95], [-4.39, 6.07, 22.14], [-5.01, 10.53, 0.31], [-2.65, 1.96, 0.21], [1.98, 3.51, 0.37], [-4.35, 3.86, 0.34], [-2.26, 4.6, 22.76], [-7.19, 6.77, 2.3], [-3.28, 8.95, 1.65], [-3.93, 6.04, 1.73], [-6.0, 9.9, 2.42], [-1.08, 0.73, 1.77], [-8.92, 8.78, 2.42], [-10.37, 6.84, 1.03], [0.14, 4.32, 2.15], [-1.32, 6.98, 2.07], [-3.12, 2.76, 2.33], [2.27, 5.94, 1.39], [-5.99, 3.82, 2.23], [-4.19, 9.83, 4.4], [-6.12, 5.69, 4.48], [-1.24, 8.72, 4.46], [-9.27, 6.78, 4.29], [1.75, 3.92, 4.56], [5.9, 5.82, 4.41], [-7.29, 8.73, 4.56], [2.85, 6.82, 4.43], [-4.28, 3.84, 4.45], [-0.15, 5.78, 4.62], [-1.22, 2.78, 4.4], [-3.14, 6.84, 4.42], [-7.28, 6.89, 6.72], [-3.22, 8.86, 6.79], [-4.29, 5.7, 6.76], [-6.22, 9.85, 6.84], [-1.15, 0.81, 6.76], [2.76, 2.82, 6.87], [-10.26, 5.86, 6.78], [-0.16, 3.76, 6.84], [-1.37, 6.86, 6.85], [-3.08, 2.74, 6.57], [1.87, 5.7, 6.85], [-6.32, 3.88, 6.76], [-4.6, 10.19, 8.94], [-6.06, 5.69, 9.0], [-5.18, 8.89, 11.21], [6.01, 5.72, 11.15], [0.5, 1.47, 8.91], [4.18, 5.19, 8.9], [-8.79, 6.98, 9.02], [4.0, 3.68, 11.24], [0.78, 7.81, 8.22], [-0.82, 2.53, 11.31], [3.18, 6.52, 11.28], [-3.33, 6.83, 9.06], [-1.16, 0.88, 12.31], [-6.36, 10.1, 12.3], [2.04, 7.6, 12.43], [2.86, 4.86, 12.35], [-8.36, 8.08, 12.34], [-0.72, 8.47, 12.29], [0.07, 5.67, 12.39], [0.85, 2.86, 12.36], [-10.37, 6.07, 12.3], [-3.54, 9.26, 12.27], [-2.73, 6.46, 12.35], [-1.9, 3.7, 12.41], [-5.57, 7.3, 12.3], [-4.83, 4.56, 12.42], [-7.58, 5.28, 12.29], [0.43, 1.28, 13.8], [-4.76, 10.48, 13.77], [-2.38, 2.1, 13.78], [4.44, 5.29, 13.8], [-6.76, 8.49, 13.79], [-5.14, 2.89, 13.77], [1.64, 6.07, 13.84], [2.44, 3.28, 13.81], [-8.77, 6.48, 13.78], [-1.96, 9.68, 13.78], [-1.15, 6.88, 13.81], [-0.35, 4.08, 13.84], [-3.95, 7.69, 13.79], [-3.16, 4.87, 13.78], [-5.98, 5.7, 13.81], [-1.17, 0.89, 15.24], [5.64, 4.09, 15.22], [-3.97, 1.69, 15.24], [2.84, 4.88, 15.25], [3.64, 2.08, 15.22], [-0.76, 8.49, 15.24], [0.03, 5.69, 15.27], [0.83, 2.88, 15.24], [1.63, 0.08, 15.22], [-3.56, 9.29, 15.22], [-2.76, 6.48, 15.24], [-1.97, 3.69, 15.25], [-5.56, 7.3, 15.23], [-4.77, 4.49, 15.24], [-7.58, 5.28, 15.23], [0.43, 1.28, 16.69], [-4.76, 10.48, 16.68], [-2.37, 2.09, 16.7], [4.44, 5.29, 16.7], [-6.76, 8.49, 16.69], [-5.17, 2.89, 16.71], [1.64, 6.09, 16.72], [2.44, 3.29, 16.69], [-8.77, 6.48, 16.67], [-7.96, 3.68, 16.69], [-1.16, 6.89, 16.72], [-0.37, 4.09, 16.72], [-3.96, 7.68, 16.69], [-3.17, 4.89, 16.72], [-5.97, 5.69, 16.69], [-1.17, 0.89, 18.12], [5.63, 4.09, 18.13], [-3.98, 1.7, 18.14], [2.84, 4.9, 18.12], [3.63, 2.1, 18.1], [-0.77, 8.5, 18.15], [0.03, 5.7, 18.15], [0.82, 2.89, 18.11], [1.62, 0.09, 18.1], [-3.57, 9.29, 18.11], [-2.76, 6.48, 18.15], [-1.98, 3.7, 18.15], [-5.59, 7.3, 18.11], [-4.78, 4.5, 18.15], [-7.58, 5.29, 18.11], [-2.28, 8.01, 11.23], [-7.17, 6.9, 11.22], [-9.15, 4.88, 11.16], [-6.29, 4.08, 11.26], [-1.5, 5.2, 11.3], [0.57, 7.28, 11.22], [-4.38, 6.05, 11.33], [1.24, 4.47, 11.27], [-2.27, 2.14, 8.99], [2.02, 1.7, 11.28], [-8.53, 5.19, 0.69], [-5.4, 7.99, 0.73], [4.32, 4.42, 0.69], [-0.28, 2.63, 0.25], [-1.98, 4.7, 0.68], [0.55, 7.71, 0.61], [-5.11, 7.73, 3.17], [-8.16, 4.66, 3.1], [0.77, 1.96, 3.04], [3.89, 4.9, 3.2], [0.81, 7.64, 3.17], [-2.15, 4.88, 3.16], [-8.26, 4.85, 5.5], [-5.18, 7.81, 5.54], [3.84, 4.82, 5.67], [0.8, 1.82, 5.58], [-2.23, 4.82, 5.58], [0.77, 7.82, 5.73], [-5.2, 7.81, 7.9], [-8.28, 4.9, 7.97], [1.73, 5.83, 9.3], [-0.91, 6.43, 9.32], [2.35, 3.32, 9.29], [-2.23, 4.73, 8.03], [-6.94, 8.76, 9.22], [-0.3, 3.88, 9.33], [-1.7, 8.83, 8.97], [-4.55, 3.25, 9.83]], "top_of_the_easiest_route_A": [[-5.24, 8.85, 21.99], [-6.49, 4.3, 21.97], [0.87, 7.96, 22.42], [-8.79, 6.51, 22.09], [2.43, 3.26, 22.12], [0.14, -0.3, 22.0], [-7.89, 7.92, 0.05], [3.18, 6.41, 22.01], [-6.1, 5.56, 0.12], [0.24, 5.35, 22.81], [-0.71, 2.57, 22.01], [-2.41, 8.03, 22.04], [0.44, 1.29, 19.58], [-4.74, 10.48, 19.59], [-2.38, 2.1, 19.61], [4.44, 5.27, 19.61], [-6.81, 8.51, 19.63], [-5.17, 2.9, 19.63], [1.62, 6.07, 19.62], [2.41, 3.3, 19.55], [-8.79, 6.5, 19.52], [-8.01, 3.7, 19.61], [-1.15, 6.88, 19.66], [-0.36, 4.11, 19.62], [-3.97, 7.67, 19.57], [-3.17, 4.88, 19.68], [-6.0, 5.74, 19.59], [-1.16, 0.89, 21.03], [5.71, 4.12, 21.02], [-3.94, 1.64, 20.99], [2.83, 4.85, 21.01], [3.54, 2.09, 20.93], [-0.75, 8.52, 21.18], [0.04, 5.7, 20.96], [0.85, 2.9, 20.97], [1.65, 0.09, 20.95], [-3.58, 9.21, 20.99], [-2.76, 6.54, 20.97], [-1.92, 3.66, 20.97], [-5.59, 7.36, 20.91], [-4.88, 4.52, 20.93], [-7.64, 5.35, 20.95], [-4.39, 6.07, 22.14], [-5.01, 10.53, 0.31], [-2.65, 1.96, 0.21], [1.98, 3.51, 0.37], [-4.35, 3.86, 0.34], [-2.26, 4.6, 22.76], [-7.13, 6.75, 2.31], [-3.24, 8.93, 1.67], [-3.88, 6.05, 1.69], [-5.95, 9.87, 2.43], [-1.05, 0.7, 1.77], [-8.87, 8.75, 2.42], [-10.36, 6.83, 1.01], [0.18, 4.24, 2.11], [-1.25, 6.92, 2.02], [-3.09, 2.73, 2.32], [2.31, 5.91, 1.4], [-5.94, 3.79, 2.22], [-4.1, 9.78, 4.41], [-6.05, 5.69, 4.51], [-1.15, 8.68, 4.44], [-9.19, 6.72, 4.27], [1.84, 3.85, 4.57], [5.97, 5.76, 4.42], [-7.21, 8.65, 4.58], [2.9, 6.75, 4.44], [-4.25, 3.8, 4.44], [-0.06, 5.68, 4.47], [-1.13, 2.71, 4.33], [-3.05, 6.81, 4.36], [-7.13, 6.86, 6.8], [-3.03, 8.77, 6.78], [-4.09, 5.74, 6.68], [-6.1, 9.77, 6.82], [-1.12, 0.82, 6.75], [2.86, 2.73, 6.88], [-10.15, 5.82, 6.73], [-0.09, 3.68, 6.79], [-1.27, 6.72, 6.67], [-2.98, 2.73, 6.5], [1.94, 5.52, 6.9], [-6.13, 3.86, 6.75], [-4.8, 10.5, 8.98], [-6.02, 5.68, 9.04], [-5.21, 8.93, 11.18], [6.02, 5.72, 11.18], [0.53, 1.47, 8.91], [4.31, 5.13, 8.84], [-8.79, 6.89, 9.04], [3.99, 3.69, 11.23], [1.08, 7.71, 8.13], [-0.81, 2.52, 11.28], [3.2, 6.55, 11.29], [-3.16, 6.42, 9.09], [-1.17, 0.89, 12.31], [-6.38, 10.11, 12.31], [2.03, 7.64, 12.42], [2.84, 4.87, 12.36], [-8.38, 8.09, 12.34], [-0.78, 8.51, 12.35], [0.01, 5.69, 12.32], [0.83, 2.88, 12.35], [-10.38, 6.09, 12.32], [-3.62, 9.3, 12.38], [-2.75, 6.47, 12.35], [-1.92, 3.69, 12.4], [-5.56, 7.3, 12.26], [-4.85, 4.52, 12.39], [-7.61, 5.29, 12.31], [0.42, 1.29, 13.8], [-4.79, 10.5, 13.8], [-2.39, 2.11, 13.78], [4.42, 5.3, 13.8], [-6.78, 8.5, 13.79], [-5.16, 2.9, 13.78], [1.63, 6.08, 13.82], [2.43, 3.29, 13.81], [-8.79, 6.49, 13.79], [-1.99, 9.7, 13.82], [-1.17, 6.89, 13.81], [-0.37, 4.1, 13.81], [-3.99, 7.69, 13.81], [-3.18, 4.87, 13.78], [-5.99, 5.7, 13.8], [-1.18, 0.9, 15.24], [5.62, 4.1, 15.23], [-3.98, 1.7, 15.24], [2.83, 4.89, 15.24], [3.62, 2.1, 15.23], [-0.78, 8.5, 15.24], [0.02, 5.7, 15.26], [0.82, 2.89, 15.24], [1.62, 0.09, 15.23], [-3.58, 9.29, 15.24], [-2.78, 6.49, 15.24], [-1.98, 3.7, 15.24], [-5.58, 7.3, 15.24], [-4.78, 4.5, 15.23], [-7.58, 5.29, 15.24], [0.42, 1.29, 16.69], [-4.78, 10.49, 16.69], [-2.38, 2.09, 16.7], [4.43, 5.3, 16.7], [-6.78, 8.49, 16.69], [-5.18, 2.89, 16.71], [1.62, 6.1, 16.71], [2.42, 3.3, 16.69], [-8.78, 6.49, 16.68], [-7.97, 3.69, 16.7], [-1.17, 6.89, 16.72], [-0.38, 4.1, 16.71], [-3.97, 7.68, 16.7], [-3.18, 4.89, 16.72], [-5.97, 5.69, 16.7], [-1.18, 0.89, 18.12], [5.63, 4.09, 18.13], [-3.98, 1.7, 18.14], [2.83, 4.9, 18.12], [3.62, 2.1, 18.1], [-0.77, 8.5, 18.15], [0.02, 5.7, 18.15], [0.82, 2.89, 18.11], [1.61, 0.1, 18.1], [-3.57, 9.29, 18.12], [-2.77, 6.48, 18.15], [-1.98, 3.7, 18.15], [-5.59, 7.31, 18.11], [-4.78, 4.5, 18.15], [-7.58, 5.29, 18.11], [-2.41, 8.1, 11.42], [-7.2, 6.92, 11.24], [-9.18, 4.88, 11.16], [-6.36, 4.1, 11.27], [-1.58, 5.1, 11.18], [0.61, 7.2, 11.3], [-4.36, 5.98, 11.32], [1.24, 4.47, 11.23], [-2.28, 2.19, 8.97], [2.01, 1.71, 11.27], [-8.52, 5.17, 0.71], [-5.36, 7.98, 0.74], [4.35, 4.38, 0.71], [-0.26, 2.58, 0.22], [-1.95, 4.68, 0.64], [0.61, 7.69, 0.6], [-5.05, 7.7, 3.21], [-8.07, 4.63, 3.12], [0.84, 1.9, 3.04], [3.95, 4.86, 3.22], [0.87, 7.6, 3.16], [-2.1, 4.84, 3.07], [-8.15, 4.79, 5.53], [-5.06, 7.78, 5.62], [3.94, 4.77, 5.71], [0.89, 1.75, 5.58], [-2.13, 4.73, 5.44], [0.85, 7.7, 5.7], [-4.95, 7.82, 8.09], [1.98, 5.86, 9.34], [-8.15, 4.84, 7.94], [-4.25, 4.0, 8.48], [2.4, 3.3, 9.27], [-2.02, 4.68, 7.9], [-6.92, 8.67, 9.2], [-0.21, 3.91, 9.3], [-2.91, 8.98, 9.31], [-0.7, 7.85, 9.57]]}, "notes_on_the_results": {"doubts": ["For S in place of Cu, with one Cu vacancy, in the perfect crystal: its lowest form has an atom on another element's site, and might come apart. Such forms weren't sought systematically, so other cells may have one that was missed. In r²SCAN, at the relaxations' settings, it lies 1.17 eV under the lowest relaxed form with none, from which its barriers would be that much lower.", "For S in place of Cu, with one Cu vacancy, in the perfect crystal: its route in any direction passes a form with an atom on another element's site, and such routes weren't sought systematically.", "At the interface a lone Cu vacancy's lowest form has antisites in r²SCAN. Those weren't sought systematically beside the guest, so the pair may be only metastable, and its values don't compare with that vacancy's."]}, "run_times": ["search for forms and paths on the learned potential PET-MAD (209 atoms): 11,985 s on 16 vCPUs (AMD EPYC).", "r²SCAN relaxations of forms, paths and saddles in the DFT code, 19 runs (209 atoms): 13 to 265 s each on one H100.", "force constants on the learned potential PET-MAD, from which DFT's optimiser starts, 14 runs (209 atoms): 64 to 403 s each on 8 vCPUs (AMD EPYC, Intel Xeon).", "search for forms and paths on the learned potential PET-MAD, 18 runs (95 to 209 atoms): 2 to 2,787 s each on 8 vCPUs (AMD EPYC, Intel Xeon).", "r²SCAN single point, with a search for lower electronic states, in the DFT code, 9 runs (209 to 210 atoms): 56 to 71 s each on one H100.", "PBEsol stresses of the perfect crystal, for its lattice, in the DFT code (6 atoms): 51 s on 16 vCPUs (AMD EPYC).", "PBEsol single point, with a search for lower electronic states, in the DFT code, 3 runs (209 atoms): 31 to 33 s each on one H100.", "RPBE stresses of the perfect crystal, for its lattice, in the DFT code (6 atoms): 49 s on 16 vCPUs (AMD EPYC).", "RPBE single point, with a search for lower electronic states, in the DFT code, 3 runs (209 atoms): 32 to 33 s each on one H100.", "PBEsol single point, with a search for lower electronic states, in the DFT code (210 atoms): 1,022 s on 16 vCPUs (Intel Xeon).", "RPBE single point, with a search for lower electronic states, in the DFT code (210 atoms): 638 s on 16 vCPUs (AMD EPYC).", "r²SCAN relaxations of forms, paths and saddles in the DFT code, 8 runs (95 atoms): 171 to 558 s each on 8 vCPUs (AMD EPYC 9755).", "r²SCAN single point, with a search for lower electronic states, in the DFT code, 8 runs (95 to 96 atoms): 387 to 665 s each on 8 vCPUs (AMD EPYC, AMD EPYC 9755).", "PBEsol single point, with a search for lower electronic states, in the DFT code, 5 runs (95 to 96 atoms): 213 to 274 s each on 8 vCPUs (AMD EPYC, AMD EPYC 9755).", "RPBE single point, with a search for lower electronic states, in the DFT code, 5 runs (95 to 96 atoms): 198 to 230 s each on 8 vCPUs (AMD EPYC, AMD EPYC 9755)."]}